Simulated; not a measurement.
{"formula": "AgBr2Cl", "space_group": "Cm", "property": "refractive index and optical absorption", "method": {"name": "r²SCAN+rVV10 by independent particles, moved to HSE06's gap, without excitons, local fields, phonons or spin–orbit coupling", "program": "dft", "known_error": "In our tests on 54 crystals with direct gaps over 1.2 eV, it missed the refractive index measured below the gap by 3% on average, while Abbe numbers were about a quarter too high, and absorption near the edge was often only half the measured."}, "notes": ["Local fields, which are strong in a molecule or a molecular ion, would lower the index most along its bonds, and can halve the birefringence.", "The onsets share the error of HSE06's gap. In our tests on 80 compounds of Cu or Ag, HSE06 missed the measured gap by 0.35 eV on average, and was usually too narrow.", "Coordinates of k are in the reciprocal axes of the conventional cell."], "caution": "Some of these results are doubtful; see the notes after them.", "structure": {"cell": {"a": 7.114, "b": 3.987, "c": 7.461, "beta": 91.89}, "sites": [["Ag", "2a", 0, 0, 0], ["Br", "2a", 0.334, 0, 0.2246], ["Br", "2a", 0.4964, 0, 0.5201], ["Cl", "2a", 0.6651, 0, 0.8336]], "relaxed_in": "r²SCAN+rVV10", "starting_structure": "a calculated one from the Alexandria database"}, "values": {"refractive_index_at_long_wavelengths": 2.54, "electronic_permittivity": 6.44, "refractive_index_at_589_nm": 3.11, "refractive_index_at_589_nm_by_polarisation": {"along b": 2.0, "at 31° from a": 2.04, "at 33° from c": 4.57}, "birefringence_at_long_wavelengths": 1.558, "birefringence_at_589_nm": 2.563, "abbe_number": null, "onset_of_direct_absorption_at_1_per_μm_eV": 2.11, "onset_above_band_gap_eV": 0.41, "onset_of_direct_absorption_at_10_per_μm_eV": 2.47, "direct_absorption_at_589_nm_per_μm": 0.96, "efficiency_of_an_ideal_solar_cell_0.5_μm_thick_by_direct_absorption_percent": 17.5}, "ground_state": {"method": "r²SCAN+rVV10", "program": "dft", "energy_above_hull_meV_per_atom": 39, "magnetic_order": "none"}, "notes_on_the_results": {"notes": ["Every transition is moved up by 0.82 eV, which makes the least direct gap 1.86 eV, as in HSE06. The band gap in HSE06 is 1.71 eV, and without phonons nothing is absorbed between the two.", "The transition across r²SCAN+rVV10's least direct gap, at a point near k = (0.12, 0, 0.46), is weak: its Kane energy 2|p|²/m is 0.01 eV, as a mean over polarisations. The first transition at that point whose mean Kane energy is 1 eV or more lies 1.76 eV higher.", "Some polarisation reaches 1 per μm at 1.91 eV, and at 2.41 eV all of them do, a spread of 0.50 eV. The first polarisation lies along b and the last at 34° from a, 90° apart.", "Up to 9 eV, the mean ε₂, smoothed by 0.1 eV, has peaks of 13 at 3.1 eV, 2.1 at 5.7 eV, 2.1 at 6.5 eV and 3.1 at 8.1 eV.", "Light of 589 nm lies above the direct gap, so the index there is the real part of a complex one, which we haven't tested and which can change fast with the wavelength. The mean index rises by 0.9109 from 656 to 486 nm, for an Abbe number of 2.3, which doesn't count, since the crystal absorbs at or near those wavelengths.", "Sunlight (AM1.5G) offers 22.3 mA/cm² above the band gap of 1.71 eV, of which a film 500 nm thick on a mirror, with no reflection at its front, absorbs 13.7 by direct transitions. With only the radiative loss of a perfect absorber with that gap, a film's efficiency would be 17.5%.", "The remaining notes are on the crystal's structure and ground state.", "At its size, the gap in r²SCAN+rVV10 is typically 20 to 40% too narrow, by our tests, and can be under half the real one."]}, "run_times": {"this_property": ["HSE06 single point with band energies (4 atoms, 144 k-points, bands at 6 k-points): 11 s on 16 vCPUs (Intel Xeon).", "r²SCAN+rVV10 single point with independent-particle optics (4 atoms, 324 k-points, 40 bands, k·p interpolation between the k-points): 38 s on 4 vCPUs (Intel Xeon).", "r²SCAN+rVV10 single point with independent-particle optics (4 atoms, 324 k-points, 1 k-point for the optics, 7 empty bands): 47 s on 4 vCPUs (Intel Xeon).", "Together these used 8.6 vCPU-minutes."]}}